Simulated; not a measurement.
{"formula": "TaMnFeCo", "space_group": "F-43m", "property": "Bader charges", "method": {"name": "r²SCAN, with Bader's analysis of the density", "program": "our DFT code", "known_error": "In our tests on over 100 crystals, our DFT code's and VASP's mean charges of an element differed by 0.01 e in the median, and by about 0.3 e at most, in perchlorates, where our DFT code's match a calculation with all the electrons."}, "notes": ["A Bader charge is not an oxidation state: in a salt it's usually smaller, and in an alloy it also counts how the atoms share the space.", "Our own script averages the atoms' charges, and gives any maximum of the density on a bond between two like atoms of a non-metal or metalloid to those atoms.", "Electrons between the atoms, as in an electride, count as an atom's unless the density has a maximum there.", "The values leave out spin–orbit coupling.", "The remaining notes are on the crystal's structure and ground state.", "r²SCAN puts the magnetic metals Cr, Fe and Co too low in energy beside many of their compounds, so one that has been made can seem unstable, most of all where that element is among its competing phases.", "r²SCAN can give a metal moments that are too large, or that the real one lacks, and can choose the wrong order."], "values": {"mean_charges_e": {"Ta": 1.01, "Mn": 0.36, "Fe": -0.63, "Co": -0.74}, "mean_basin_volumes_Å3": {"Ta": 13.8, "Mn": 11.3, "Fe": 13.2, "Co": 13.4}}, "structure": {"cell": {"a": 5.915}, "sites": [["Ta", "4a", 0, 0, 0], ["Mn", "4b", 0.5, 0.5, 0.5], ["Fe", "4c", 0.25, 0.25, 0.25], ["Co", "4d", 0.75, 0.75, 0.75]], "relaxed_in": "r²SCAN", "starting_structure": "a calculated one from the Alexandria database"}, "ground_state": {"method": "r²SCAN", "program": "our DFT code", "energy_above_hull_meV_per_atom": 72, "magnetic_order": "ferromagnetic"}, "run_times": {"this_property": ["Our DFT code, r²SCAN single point with Bader charges (4 atoms, 16×16×16 k-mesh, spin-polarised): 52 s on 4 vCPUs (Intel Xeon)."]}}